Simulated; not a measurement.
{"material": "amorphous Si₀.₆Hf₀.₄O₂ on 3C-SiC", "family": "amorphous insulators on silicon, germanium and other cubic channels", "design": {"channel": "3C-SiC", "host": "Si", "guest": "Hf", "share": 0.4, "nitrogen": 0}, "what": "one periodic stack of amorphous Si₀.₆Hf₀.₄O₂ and 3C-SiC(001), with two interfaces", "formula": "Hf12C60O80Si88", "method": "A stack is periodic, with two abrupt interfaces on 3C-SiC(001), and has no native oxide, interlayer, hydrogen or fixed charge. Both of the channel's faces end in Si. The insulator has just enough extra anions to take the electrons of the faces' cut bonds. The insulator was melted and quenched between the faces by the learned potential PET-MAD, with every mass set to 25 u, under restraints that keep the channel whole, its back bonds free of anions, the anions apart and the film unpolarised. Then r²SCAN relaxed it for up to about eight steps at one k-point, with the channel's inner planes held, and lined up the two sides by the potentials at their atoms. The insulator's edges are medians over 6 cells of the glass alone, which PET-MAD quenched and r²SCAN relaxed. They are from PBE0 with 1/ε∞ of exact exchange, in one snapshot of PET-MAD's zero-point and 300 K vibrations. The channel's edges are HSE06's at r²SCAN's lattice, with the valence edge raised as spin–orbit coupling raises r²SCAN's. The code is our DFT code, but for the channel's lattice and spin–orbit shift and the glass's ε∞, which are VASP's.", "check_against_measurements": {"summary": "This method failed its check, against internal photoemission from one group on 12 channels and photoemission from seven groups on silicon. Between channels, a change in the insulator's conduction edge over the channel's valence edge was 0.68 eV off (root mean square), where 0.5 was allowed and predicting no change gives 0.70. A change of insulator was 0.69 eV off for electrons, against 0.64, and 0.87 for holes, against 0.92. Without silica, both were about twice as far off as predicting no change. Against internal photoemission, the conduction edges of insulators other than silica lay 0.5 eV too low on silicon, on average, and 0.5 eV too high on germanium. Barriers for holes were 0.7 eV too high on average, and Al₂O₃'s and HfO₂'s on silicon 0.9 to 2.3 eV too high. Nine of the alloy channels weren't compared, SiGe among them. The channel's gap, which the barrier for electrons subtracts, is unchecked, as are the density, the permittivity and the bonds.", "properties": {}}, "caveats": ["The potential feels no long-range field, and it sets where the ions near the interface end up, and so the interface's dipole. Melting eight pairs again in r²SCAN moved their mean barriers by up to 0.7 eV, and the standard errors leave that out.", "A stack has a gap if r²SCAN gives it over 0.3 eV at its one k-point. The others are averaged in, and the mean is unsound if they are the majority.", "By our own rule, a cell is partly crystallised if its cations' strongest Bragg peak is over half a perfect crystal's. Glassy ones have 0.15 to 0.4 of it, and some lie between.", "The hybrid's gaps of these glasses can miss those of real films by about 2 eV either way. Silica's is 9.9 eV against a measured 8.9 (Afanas'ev and Stesmans, 2000)."], "against_photoemission": "This very pair wasn't compared. In the check's SiO₂ on 3C-SiC, the insulator's conduction edge over the channel's valence edge is within 0.1 eV of one group's measured value, and the barrier for holes is 1.09 eV above what follows from that group's gap of the insulator. This design may miss by another amount.", "this_stack": {"electron_barrier_ev": 2.775, "hole_barrier_ev": 2.985, "r2scan_gap_at_one_k_point_ev": 2.673}, "mean_of_all_stacks": {"electron_barrier_ev": 2.93, "hole_barrier_ev": 2.829, "percent_with_a_gap": 100.0}, "partly_crystallised": false, "strongest_bragg_peak_of_the_cations": 0.414, "mean_atom_of_the_channel_faces": {"bonds_to_insulator_anions": 2.0, "bonds_to_insulator_cations": 0.0, "bonds_along_the_face": 0.0, "share_with_under_four_bonds": 0.0}, "largest_force_left_ev_angstrom": 0.056, "quench_ps": 13.8, "structure_from_learned_potential": {"lattice_angstrom": [[8.708, 4.354, 0.0], [-4.354, 8.708, 0.0], [0.0, 0.0, 32.051]], "sites_fractional": [["Si", 0.0353, 0.0229, 0.4115], ["Si", 0.3207, 0.1072, 0.4033], ["Si", 0.1943, 0.3986, 0.406], ["Si", 0.482, 0.4954, 0.405], ["Si", 0.3958, 0.7994, 0.402], ["Si", 0.6752, 0.8912, 0.4121], ["Si", 0.6076, 0.2029, 0.4054], ["Si", 0.9002, 0.3013, 0.4061], ["Si", 0.769, 0.5767, 0.4081], ["Si", 0.1155, 0.7156, 0.4129], ["C", 0.2524, 0.2534, 0.3719], ["C", 0.3543, 0.9527, 0.3705], ["C", 0.4445, 0.6468, 0.3711], ["C", 0.5483, 0.3497, 0.3724], ["C", 0.6548, 0.0452, 0.3752], ["C", 0.7484, 0.7461, 0.3785], ["C", 0.8427, 0.4465, 0.3718], ["C", 0.9564, 0.1508, 0.3741], ["C", 0.0523, 0.858, 0.3781], ["C", 0.1414, 0.5562, 0.3764], ["Si", 0.1017, 0.201, 0.3389], ["Si", 0.1996, 0.9021, 0.3395], ["Si", 0.2935, 0.5995, 0.3392], ["Si", 0.4003, 0.3008, 0.3384], ["Si", 0.5049, 0.0004, 0.3386], ["Si", 0.599, 0.6985, 0.3396], ["Si", 0.6969, 0.3982, 0.3382], ["Si", 0.8047, 0.0971, 0.3407], ["Si", 0.9004, 0.8013, 0.3429], ["Si", 0.9956, 0.5026, 0.3404], ["C", 0.15, 0.05, 0.3057], ["C", 0.45, 0.15, 0.3057], ["C", 0.35, 0.45, 0.3057], ["C", 0.65, 0.55, 0.3057], ["C", 0.55, 0.85, 0.3057], ["C", 0.85, 0.95, 0.3057], ["C", 0.75, 0.25, 0.3057], ["C", 0.05, 0.35, 0.3057], ["C", 0.95, 0.65, 0.3057], ["C", 0.25, 0.75, 0.3057], ["Si", 0.0, 0.0, 0.2717], ["Si", 0.3, 0.1, 0.2717], ["Si", 0.2, 0.4, 0.2717], ["Si", 0.5, 0.5, 0.2717], ["Si", 0.4, 0.8, 0.2717], ["Si", 0.7, 0.9, 0.2717], ["Si", 0.6, 0.2, 0.2717], ["Si", 0.9, 0.3, 0.2717], ["Si", 0.8, 0.6, 0.2717], ["Si", 0.1, 0.7, 0.2717], ["C", 0.25, 0.25, 0.2377], ["C", 0.35, 0.95, 0.2377], ["C", 0.45, 0.65, 0.2377], ["C", 0.55, 0.35, 0.2377], ["C", 0.65, 0.05, 0.2377], ["C", 0.75, 0.75, 0.2377], ["C", 0.85, 0.45, 0.2377], ["C", 0.95, 0.15, 0.2377], ["C", 0.05, 0.85, 0.2377], ["C", 0.15, 0.55, 0.2377], ["Si", 0.1, 0.2, 0.2038], ["Si", 0.2, 0.9, 0.2038], ["Si", 0.3, 0.6, 0.2038], ["Si", 0.4, 0.3, 0.2038], ["Si", 0.5, 1.0, 0.2038], ["Si", 0.6, 0.7, 0.2038], ["Si", 0.7, 0.4, 0.2038], ["Si", 0.8, 0.1, 0.2038], ["Si", 0.9, 0.8, 0.2038], ["Si", 1.0, 0.5, 0.2038], ["C", 0.15, 0.05, 0.1698], ["C", 0.45, 0.15, 0.1698], ["C", 0.35, 0.45, 0.1698], ["C", 0.65, 0.55, 0.1698], ["C", 0.55, 0.85, 0.1698], ["C", 0.85, 0.95, 0.1698], ["C", 0.75, 0.25, 0.1698], ["C", 0.05, 0.35, 0.1698], ["C", 0.95, 0.65, 0.1698], ["C", 0.25, 0.75, 0.1698], ["Si", 0.0, 0.0, 0.1358], ["Si", 0.3, 0.1, 0.1358], ["Si", 0.2, 0.4, 0.1358], ["Si", 0.5, 0.5, 0.1358], ["Si", 0.4, 0.8, 0.1358], ["Si", 0.7, 0.9, 0.1358], ["Si", 0.6, 0.2, 0.1358], ["Si", 0.9, 0.3, 0.1358], ["Si", 0.8, 0.6, 0.1358], ["Si", 0.1, 0.7, 0.1358], ["C", 0.25, 0.25, 0.1019], ["C", 0.35, 0.95, 0.1019], ["C", 0.45, 0.65, 0.1019], ["C", 0.55, 0.35, 0.1019], ["C", 0.65, 0.05, 0.1019], ["C", 0.75, 0.75, 0.1019], ["C", 0.85, 0.45, 0.1019], ["C", 0.95, 0.15, 0.1019], ["C", 0.05, 0.85, 0.1019], ["C", 0.15, 0.55, 0.1019], ["Si", 0.0999, 0.201, 0.0682], ["Si", 0.2023, 0.9034, 0.0672], ["Si", 0.2986, 0.6025, 0.0699], ["Si", 0.3979, 0.3013, 0.0684], ["Si", 0.499, 0.0008, 0.0644], ["Si", 0.6012, 0.7007, 0.0675], ["Si", 0.701, 0.3951, 0.069], ["Si", 0.7965, 0.0954, 0.0667], ["Si", 0.9001, 0.7981, 0.0681], ["Si", 0.0, 0.5, 0.0692], ["C", 0.1512, 0.0549, 0.032], ["C", 0.4436, 0.1558, 0.0306], ["C", 0.3475, 0.455, 0.0368], ["C", 0.6541, 0.5454, 0.0371], ["C", 0.5504, 0.8496, 0.0271], ["C", 0.8473, 0.9437, 0.0323], ["C", 0.7452, 0.245, 0.0323], ["C", 0.0477, 0.3519, 0.0353], ["C", 0.9522, 0.6472, 0.0352], ["C", 0.2502, 0.7491, 0.0356], ["Si", 0.9984, 0.9999, 0.0007], ["Si", 0.2842, 0.1365, 0.9958], ["Si", 0.1936, 0.4202, 0.0036], ["Si", 0.502, 0.5001, 0.0059], ["Si", 0.396, 0.7685, 0.9982], ["Si", 0.7198, 0.8646, 0.9939], ["Si", 0.5875, 0.2231, 0.9973], ["Si", 0.9016, 0.2938, 0.0016], ["Si", 0.8067, 0.5795, 0.0036], ["Si", 0.0989, 0.7065, 0.0017], ["O", 0.529, 0.6178, 0.6524], ["O", 0.1466, 0.5608, 0.9779], ["Si", 0.0568, 0.6341, 0.8012], ["Si", 0.5197, 0.1237, 0.8425], ["Hf", 0.003, 0.0732, 0.5153], ["Hf", 0.4721, 0.9432, 0.7516], ["O", 0.274, 0.0943, 0.5876], ["Hf", 0.2164, 0.9119, 0.8211], ["O", 0.5929, 0.2452, 0.815], ["O", 0.3624, 0.8615, 0.5493], ["O", 0.301, 0.3205, 0.7911], ["Si", 0.5073, 0.7907, 0.5606], ["O", 0.2444, 0.9104, 0.8822], ["O", 0.6437, 0.0761, 0.8746], ["O", 0.968, 0.5392, 0.8318], ["O", 0.5087, 0.2428, 0.5666], ["O", 0.7236, 0.6521, 0.7189], ["O", 0.947, 0.4582, 0.5896], ["O", 0.9622, 0.041, 0.4558], ["O", 0.2402, 0.2879, 0.9764], ["Si", 0.9693, 0.3977, 0.5427], ["O", 0.5463, 0.3721, 0.9774], ["O", 0.9506, 0.1486, 0.9773], ["O", 0.2252, 0.8572, 0.6188], ["O", 0.5982, 0.1334, 0.7226], ["O", 0.0422, 0.5154, 0.5128], ["O", 0.4828, 0.8605, 0.6924], ["O", 0.0436, 0.851, 0.978], ["O", 0.678, 0.4722, 0.5896], ["O", 0.4606, 0.1568, 0.4286], ["Hf", 0.3669, 0.7605, 0.6507], ["O", 0.2676, 0.7548, 0.4308], ["O", 0.1615, 0.0901, 0.8007], ["Hf", 0.6503, 0.4201, 0.8411], ["O", 0.5946, 0.1014, 0.4976], ["O", 0.8679, 0.5375, 0.4465], ["Hf", 0.4687, 0.2982, 0.7163], ["O", 0.8147, 0.3868, 0.8762], ["O", 0.8662, 0.1057, 0.7467], ["O", 0.6179, 0.548, 0.4311], ["O", 0.8339, 0.3722, 0.7447], ["O", 0.5429, 0.8334, 0.6095], ["O", 0.2932, 0.8327, 0.7678], ["Si", 0.8166, 0.4964, 0.6189], ["O", 0.7597, 0.711, 0.9762], ["O", 0.2902, 0.5635, 0.6338], ["Si", 0.2393, 0.9357, 0.575], ["O", 0.5917, 0.1438, 0.9535], ["O", 0.0557, 0.792, 0.8165], ["O", 0.4624, 0.6301, 0.9777], ["O", 0.7431, 0.9164, 0.4575], ["O", 0.8119, 0.6588, 0.5134], ["O", 0.3349, 0.1374, 0.7354], ["O", 0.8176, 0.373, 0.5231], ["O", 0.3399, 0.2046, 0.5138], ["O", 0.191, 0.0579, 0.4308], ["Hf", 0.6703, 0.5123, 0.5258], ["O", 0.5032, 0.623, 0.556], ["O", 0.5086, 0.7204, 0.7676], ["Si", 0.6936, 0.9697, 0.5036], ["O", 0.1077, 0.3567, 0.872], ["O", 0.0559, 0.4972, 0.6724], ["Si", 0.6205, 0.02, 0.9216], ["O", 0.2989, 0.0638, 0.9511], ["Si", 0.6275, 0.6072, 0.7586], ["Hf", 0.3295, 0.6174, 0.7554], ["O", 0.3932, 0.1941, 0.8685], ["Hf", 0.8921, 0.5201, 0.7081], ["Si", 0.7349, 0.0296, 0.7268], ["O", 0.8537, 0.4387, 0.9778], ["O", 0.6154, 0.8479, 0.5274], ["Si", 0.9429, 0.6145, 0.4856], ["O", 0.8199, 0.6589, 0.6354], ["O", 0.2965, 0.3729, 0.5845], ["Hf", 0.3012, 0.3641, 0.851], ["O", 0.1093, 0.9352, 0.5443], ["O", 0.3039, 0.8095, 0.9579], ["O", 0.0506, 0.3428, 0.4297], ["O", 0.7366, 0.9395, 0.9482], ["O", 0.7987, 0.4132, 0.6615], ["O", 0.6715, 0.9245, 0.7609], ["O", 0.4463, 0.0045, 0.8143], ["Si", 0.9259, 0.2497, 0.7633], ["O", 0.0815, 0.2613, 0.7444], ["O", 0.019, 0.6104, 0.7529], ["Si", 0.5087, 0.2306, 0.514], ["Si", 0.2119, 0.5302, 0.6772], ["O", 0.0332, 0.722, 0.4577], ["Si", 0.3296, 0.9281, 0.9239], ["Si", 0.2163, 0.1995, 0.767], ["O", 0.8215, 0.0179, 0.5316], ["Si", 0.9595, 0.3848, 0.8507], ["O", 0.5192, 0.4805, 0.747], ["O", 0.3395, 0.4478, 0.4298], ["O", 0.5529, 0.3767, 0.4954], ["O", 0.9313, 0.2712, 0.8135], ["O", 0.4804, 0.3239, 0.6579], ["O", 0.05, 0.2532, 0.5398], ["Hf", 0.4682, 0.4566, 0.6117], ["O", 0.7632, 0.9449, 0.6841], ["O", 0.5248, 0.8438, 0.43], ["O", 0.4688, 0.4757, 0.8611], ["O", 0.4929, 0.9171, 0.9159], ["Hf", 0.6746, 0.7743, 0.6611], ["O", 0.2475, 0.684, 0.6997], ["O", 0.7032, 0.5617, 0.8005], ["Si", 0.3334, 0.2281, 0.5651], ["O", 0.7526, 0.2524, 0.4292], ["O", 0.2217, 0.5812, 0.8069], ["O", 0.2913, 0.4389, 0.7127]]}, "structure_after_r2scan": {"lattice_angstrom": [[8.708, 4.354, 0.0], [-4.354, 8.708, 0.0], [0.0, 0.0, 32.051]], "sites_fractional": [["Si", 0.0365, 0.0224, 0.4114], ["Si", 0.3218, 0.1072, 0.4032], ["Si", 0.196, 0.3992, 0.4057], ["Si", 0.483, 0.4955, 0.4046], ["Si", 0.3986, 0.8001, 0.4021], ["Si", 0.678, 0.8907, 0.4115], ["Si", 0.6083, 0.2025, 0.4051], ["Si", 0.9014, 0.301, 0.4059], ["Si", 0.7704, 0.5774, 0.4085], ["Si", 0.119, 0.7159, 0.4118], ["C", 0.2532, 0.2534, 0.3719], ["C", 0.3555, 0.9529, 0.3705], ["C", 0.4455, 0.6474, 0.371], ["C", 0.5492, 0.3496, 0.3722], ["C", 0.6555, 0.0449, 0.375], ["C", 0.75, 0.7458, 0.3783], ["C", 0.8445, 0.4476, 0.3723], ["C", 0.9571, 0.1503, 0.3743], ["C", 0.0534, 0.8583, 0.3778], ["C", 0.1433, 0.5566, 0.3761], ["Si", 0.1024, 0.201, 0.3391], ["Si", 0.2007, 0.9025, 0.3395], ["Si", 0.2949, 0.6, 0.3392], ["Si", 0.401, 0.3008, 0.3384], ["Si", 0.5054, 0.0004, 0.3387], ["Si", 0.5998, 0.6984, 0.3397], ["Si", 0.6983, 0.3988, 0.3384], ["Si", 0.805, 0.0972, 0.3408], ["Si", 0.9013, 0.8013, 0.3427], ["Si", 0.9966, 0.5028, 0.3404], ["C", 0.15, 0.05, 0.3057], ["C", 0.45, 0.15, 0.3057], ["C", 0.35, 0.45, 0.3057], ["C", 0.65, 0.55, 0.3057], ["C", 0.55, 0.85, 0.3057], ["C", 0.85, 0.95, 0.3057], ["C", 0.75, 0.25, 0.3057], ["C", 0.05, 0.35, 0.3057], ["C", 0.95, 0.65, 0.3057], ["C", 0.25, 0.75, 0.3057], ["Si", 0.0, 0.0, 0.2717], ["Si", 0.3, 0.1, 0.2717], ["Si", 0.2, 0.4, 0.2717], ["Si", 0.5, 0.5, 0.2717], ["Si", 0.4, 0.8, 0.2717], ["Si", 0.7, 0.9, 0.2717], ["Si", 0.6, 0.2, 0.2717], ["Si", 0.9, 0.3, 0.2717], ["Si", 0.8, 0.6, 0.2717], ["Si", 0.1, 0.7, 0.2717], ["C", 0.25, 0.25, 0.2377], ["C", 0.35, 0.95, 0.2377], ["C", 0.45, 0.65, 0.2377], ["C", 0.55, 0.35, 0.2377], ["C", 0.65, 0.05, 0.2377], ["C", 0.75, 0.75, 0.2377], ["C", 0.85, 0.45, 0.2377], ["C", 0.95, 0.15, 0.2377], ["C", 0.05, 0.85, 0.2377], ["C", 0.15, 0.55, 0.2377], ["Si", 0.1, 0.2, 0.2038], ["Si", 0.2, 0.9, 0.2038], ["Si", 0.3, 0.6, 0.2038], ["Si", 0.4, 0.3, 0.2038], ["Si", 0.5, 1.0, 0.2038], ["Si", 0.6, 0.7, 0.2038], ["Si", 0.7, 0.4, 0.2038], ["Si", 0.8, 0.1, 0.2038], ["Si", 0.9, 0.8, 0.2038], ["Si", 1.0, 0.5, 0.2038], ["C", 0.15, 0.05, 0.1698], ["C", 0.45, 0.15, 0.1698], ["C", 0.35, 0.45, 0.1698], ["C", 0.65, 0.55, 0.1698], ["C", 0.55, 0.85, 0.1698], ["C", 0.85, 0.95, 0.1698], ["C", 0.75, 0.25, 0.1698], ["C", 0.05, 0.35, 0.1698], ["C", 0.95, 0.65, 0.1698], ["C", 0.25, 0.75, 0.1698], ["Si", 0.0, 0.0, 0.1358], ["Si", 0.3, 0.1, 0.1358], ["Si", 0.2, 0.4, 0.1358], ["Si", 0.5, 0.5, 0.1358], ["Si", 0.4, 0.8, 0.1358], ["Si", 0.7, 0.9, 0.1358], ["Si", 0.6, 0.2, 0.1358], ["Si", 0.9, 0.3, 0.1358], ["Si", 0.8, 0.6, 0.1358], ["Si", 0.1, 0.7, 0.1358], ["C", 0.25, 0.25, 0.1019], ["C", 0.35, 0.95, 0.1019], ["C", 0.45, 0.65, 0.1019], ["C", 0.55, 0.35, 0.1019], ["C", 0.65, 0.05, 0.1019], ["C", 0.75, 0.75, 0.1019], ["C", 0.85, 0.45, 0.1019], ["C", 0.95, 0.15, 0.1019], ["C", 0.05, 0.85, 0.1019], ["C", 0.15, 0.55, 0.1019], ["Si", 0.1001, 0.201, 0.068], ["Si", 0.2024, 0.9031, 0.0672], ["Si", 0.2987, 0.6024, 0.0699], ["Si", 0.3981, 0.301, 0.0683], ["Si", 0.4993, 0.0008, 0.0645], ["Si", 0.6014, 0.7001, 0.0675], ["Si", 0.7008, 0.3952, 0.069], ["Si", 0.7968, 0.0956, 0.0667], ["Si", 0.9003, 0.798, 0.0681], ["Si", 1.0, 0.4999, 0.0691], ["C", 0.1521, 0.0546, 0.0321], ["C", 0.4448, 0.1552, 0.0306], ["C", 0.3473, 0.4549, 0.037], ["C", 0.6537, 0.5448, 0.0371], ["C", 0.5511, 0.8497, 0.0274], ["C", 0.848, 0.9439, 0.0326], ["C", 0.7455, 0.2453, 0.0326], ["C", 0.0475, 0.352, 0.0354], ["C", 0.9518, 0.647, 0.0353], ["C", 0.2504, 0.7491, 0.0357], ["Si", 0.9989, 0.9998, 0.001], ["Si", 0.2856, 0.1363, 0.9962], ["Si", 0.1937, 0.4197, 0.0039], ["Si", 0.5015, 0.4994, 0.0061], ["Si", 0.3972, 0.7685, 0.9989], ["Si", 0.721, 0.8644, 0.9946], ["Si", 0.5891, 0.2228, 0.9977], ["Si", 0.9014, 0.294, 0.0018], ["Si", 0.8062, 0.5792, 0.0037], ["Si", 0.099, 0.7057, 0.0021], ["O", 0.5532, 0.6168, 0.6528], ["O", 0.1472, 0.5605, 0.9782], ["Si", 0.0855, 0.6192, 0.8038], ["Si", 0.5374, 0.119, 0.8418], ["Hf", 0.015, 0.0678, 0.5154], ["Hf", 0.4901, 0.9297, 0.7519], ["O", 0.2974, 0.0895, 0.5887], ["Hf", 0.2356, 0.9043, 0.8217], ["O", 0.6141, 0.2373, 0.8137], ["O", 0.3748, 0.8536, 0.5507], ["O", 0.3234, 0.3114, 0.7896], ["Si", 0.523, 0.7882, 0.5608], ["O", 0.2543, 0.9103, 0.8825], ["O", 0.6585, 0.0725, 0.875], ["O", 0.9884, 0.5252, 0.8319], ["O", 0.5293, 0.2422, 0.5669], ["O", 0.7517, 0.6433, 0.7181], ["O", 0.9692, 0.4555, 0.5884], ["O", 0.9668, 0.0392, 0.4566], ["O", 0.2393, 0.287, 0.977], ["Si", 0.9858, 0.3946, 0.5413], ["O", 0.5448, 0.3708, 0.9779], ["O", 0.9504, 0.1485, 0.9778], ["O", 0.2431, 0.8557, 0.6209], ["O", 0.6256, 0.1303, 0.7221], ["O", 0.0557, 0.5106, 0.5104], ["O", 0.5036, 0.8614, 0.692], ["O", 0.045, 0.8507, 0.9785], ["O", 0.6999, 0.4683, 0.5896], ["O", 0.4618, 0.1563, 0.4284], ["Hf", 0.3893, 0.7589, 0.6511], ["O", 0.2697, 0.7562, 0.4303], ["O", 0.1816, 0.0791, 0.7991], ["Hf", 0.676, 0.4116, 0.8396], ["O", 0.6094, 0.1023, 0.497], ["O", 0.861, 0.5396, 0.4492], ["Hf", 0.4918, 0.2872, 0.7161], ["O", 0.8366, 0.3719, 0.8761], ["O", 0.889, 0.0924, 0.7482], ["O", 0.6182, 0.5478, 0.4305], ["O", 0.8605, 0.3603, 0.7444], ["O", 0.5621, 0.833, 0.6092], ["O", 0.3151, 0.8159, 0.7702], ["Si", 0.8401, 0.4987, 0.6176], ["O", 0.7589, 0.7106, 0.9766], ["O", 0.3155, 0.5614, 0.634], ["Si", 0.2548, 0.9322, 0.5766], ["O", 0.6006, 0.1452, 0.9536], ["O", 0.0795, 0.7775, 0.8178], ["O", 0.4617, 0.6296, 0.9781], ["O", 0.75, 0.9135, 0.4565], ["O", 0.8313, 0.6594, 0.5171], ["O", 0.3572, 0.1247, 0.7347], ["O", 0.832, 0.3712, 0.5231], ["O", 0.3574, 0.2046, 0.5151], ["O", 0.1922, 0.0591, 0.4308], ["Hf", 0.6874, 0.5127, 0.5257], ["O", 0.5222, 0.6203, 0.5577], ["O", 0.5292, 0.7082, 0.7643], ["Si", 0.7056, 0.9682, 0.5027], ["O", 0.1317, 0.3459, 0.8718], ["O", 0.0793, 0.5011, 0.6719], ["Si", 0.6298, 0.0207, 0.9222], ["O", 0.3037, 0.0664, 0.951], ["Si", 0.6502, 0.5969, 0.7565], ["Hf", 0.3472, 0.6026, 0.7565], ["O", 0.4108, 0.1922, 0.8667], ["Hf", 0.9207, 0.5111, 0.7099], ["Si", 0.7559, 0.0214, 0.7275], ["O", 0.8533, 0.4386, 0.978], ["O", 0.6254, 0.8464, 0.5262], ["Si", 0.9523, 0.6128, 0.4856], ["O", 0.8399, 0.6636, 0.6305], ["O", 0.3166, 0.3673, 0.587], ["Hf", 0.3229, 0.3654, 0.8495], ["O", 0.1232, 0.9357, 0.5465], ["O", 0.3094, 0.8122, 0.958], ["O", 0.0513, 0.3456, 0.4292], ["O", 0.7432, 0.9386, 0.9489], ["O", 0.826, 0.4204, 0.6613], ["O", 0.689, 0.9173, 0.7613], ["O", 0.4639, 0.9974, 0.8143], ["Si", 0.9507, 0.2367, 0.7634], ["O", 0.1044, 0.2497, 0.7431], ["O", 0.0645, 0.5921, 0.7543], ["Si", 0.5255, 0.2316, 0.5142], ["Si", 0.2368, 0.5261, 0.6771], ["O", 0.0361, 0.7192, 0.4564], ["Si", 0.3372, 0.9306, 0.9246], ["Si", 0.2392, 0.1888, 0.766], ["O", 0.8335, 0.0125, 0.5316], ["Si", 0.9822, 0.3707, 0.8512], ["O", 0.5428, 0.4691, 0.7457], ["O", 0.3411, 0.4477, 0.4295], ["O", 0.5669, 0.3783, 0.496], ["O", 0.9566, 0.259, 0.8134], ["O", 0.5074, 0.3202, 0.6581], ["O", 0.0646, 0.2491, 0.5384], ["Hf", 0.4915, 0.4526, 0.6121], ["O", 0.7866, 0.9364, 0.685], ["O", 0.5283, 0.8437, 0.4299], ["O", 0.4963, 0.4694, 0.8592], ["O", 0.5, 0.9209, 0.9161], ["Hf", 0.6986, 0.7712, 0.6593], ["O", 0.2757, 0.6769, 0.7006], ["O", 0.7268, 0.5532, 0.7985], ["Si", 0.3538, 0.2246, 0.5664], ["O", 0.7536, 0.2518, 0.4286], ["O", 0.2502, 0.566, 0.8116], ["O", 0.3123, 0.4295, 0.7118]]}, "definitions": "The barrier for holes is the channel's valence edge less the insulator's, and that for electrons is the insulator's conduction edge less the channel's. By our own rule, the glass's valence edge passes over one filled level for every 20 anions, which in oxides usually puts it 0.2 to 0.7 eV under the highest, and with nitrogen can put it further. Its conduction edge passes over up to as many empty levels that are spread over fewer than ten atoms.", "run_times": ["r²SCAN and HSE06 on the channel's crystal in our DFT code (8 atoms): 9 s on 16 vCPUs (AMD EPYC).", "melt, quench and vibrations of the glass with PET-MAD, 6 runs (105 atoms): 2,410 to 2,754 s each on 4 vCPUs (AMD EPYC).", "r²SCAN relaxation of the glass in our DFT code, 6 runs (105 atoms): 123 to 707 s each on 16 vCPUs (AMD EPYC, Intel Xeon).", "levels of the glass in our DFT code, once with HSE06 and twice with dielectric-dependent PBE0, 6 runs (105 atoms): 325 to 522 s each on 16 vCPUs (AMD EPYC).", "melt and quench of the insulator on the channel with PET-MAD, 10 runs (240 atoms): 622 to 1,269 s each on 16 vCPUs (AMD EPYC, Intel Xeon).", "r²SCAN relaxation of the stack in our DFT code, 10 runs (240 atoms): 90 to 323 s each on 16 vCPUs (AMD EPYC, Intel Xeon)."]}